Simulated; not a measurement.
{"formula": "Y3AuZn2", "space_group": "P4/mmm", "property": "Bader charges", "method": {"name": "r²SCAN, with Bader's analysis of the density", "program": "our DFT code", "known_error": "In our tests on over 100 crystals, our DFT code's and VASP's mean charges of an element differed by 0.01 e in the median, and by about 0.3 e at most, in perchlorates, where our DFT code's match a calculation with all the electrons."}, "notes": ["Sites are numbered by element in the order of the structure's list, and are given only where an element's atoms differ by 0.05 e or more.", "A Bader charge is not an oxidation state: in a salt it's usually smaller, and in an alloy it also counts how the atoms share the space.", "Our own script averages the atoms' charges, and gives any maximum of the density on a bond between two like atoms of a non-metal or metalloid to those atoms.", "Electrons between the atoms, as in an electride, count as an atom's unless the density has a maximum there.", "The values leave out spin–orbit coupling."], "values": {"mean_charges_e": {"Y": 1.57, "Au": -1.85, "Zn": -1.43}, "charges_of_unlike_sites_e": {"Y1": 1.47, "Y2": 1.62}, "mean_basin_volumes_Å3": {"Y": 16.9, "Au": 31.3, "Zn": 27.2}}, "structure": {"cell": {"a": 3.577, "c": 10.662}, "sites": [["Y", "1a", 0, 0, 0], ["Y", "2g", 0, 0, 0.3327], ["Au", "1d", 0.5, 0.5, 0.5], ["Zn", "2h", 0.5, 0.5, 0.1616]], "relaxed_in": "r²SCAN", "starting_structure": "a calculated one from the Alexandria database"}, "ground_state": {"method": "r²SCAN", "program": "our DFT code", "energy_above_hull_meV_per_atom": 11, "magnetic_order": "none"}, "run_times": {"this_property": ["Our DFT code, r²SCAN single point with Bader charges (6 atoms, 726 k-points): 13 s on 4 vCPUs (AMD EPYC)."]}}